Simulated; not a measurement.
{"formula": "Cs2Pa2PuTe6", "space_group": "C2/m", "property": "magnetic ground state among collinear orders", "method": {"name": "r²SCAN+rVV10", "program": "dft", "known_error": "On compounds of Ce, Yb and the actinides in our tests, it told rightly whether a magnet has a net moment or is an antiferromagnet in 29 of 41, and gave moments to 30 of 43 that have no magnetic order."}, "notes": ["The moments are spins alone, and a site's is that within a sphere whose radius is about 0.4 of its atom's shortest bond.", "A label such as Te1 counts that element's sites, in the structure's order.", "The values with spin–orbit coupling rest on a further run, with no atom moved and the spins started along c. All the others leave it out. A small change in an actinide's spin doesn't show that the coupling matters little.", "The polarisation is averaged over about 0.1 eV.", "Few compounds of Pa have been made, so a missing competing phase is likelier than usual.", "A partly filled 5f shell has several states in r²SCAN, and a calculation can end in one that is up to 0.1 eV per atom above the lowest, with another gap and another ranking of the magnetic orders. In our tests, r²SCAN's volumes for metals with moments on uranium, plutonium or americium ran from 6% too small to 15% too large.", "The moments on protactinium and plutonium are the spins alone, without the orbital moment, which opposes the spin and is usually as large or larger. The real moments on protactinium and plutonium, and their order, may be quite different, and in many such metals they vanish. With five 5f electrons plutonium's real moment is about 1 μB at most, and with six it is zero, so a larger spin here doesn't mean a larger real moment.", "r²SCAN+rVV10 can give a metal moments that are too large, or that the real one lacks, and can choose the wrong order."], "caution": "Some of these results are doubtful; see the notes after them.", "values": {"magnetic_order": "ferromagnetic", "kind_of_order_is_decided_in_this_method": false, "net_moment_μB_per_formula_unit": 8.0, "magnetisation_T": 0.19, "site_moments_μB": {"Pa": 1.21, "Pu": 5.26, "Te1": -0.05, "Te2": -0.05}, "spin_polarisation_at_fermi_level_percent": 100, "whole_band_gap_of_the_insulating_spin_eV": 2.24, "with_spin_orbit": {"sizes_of_spin_moments_μB": {"Pa": 1.11, "Pu": 5.04}, "net_spin_moment_μB_per_formula_unit": 7.69}, "without_it_on_the_same_k_points": {"sizes_of_spin_moments_μB": {"Pa": 1.21, "Pu": 5.26}, "net_spin_moment_μB_per_formula_unit": 8.0}, "list_of_orders_from_another_structure_or_filling": [{"order": "spins opposed in half of the Pa–Pa pairs at 4.40 Å, 1/3 of the Pa–Pu pairs at 4.46 Å and half of the Pa–Pa pairs at 9.45 Å", "energy_meV_per_magnetic_atom": -29}, {"order": "spins opposed in half of the Pa–Pa pairs at 4.40 Å, 2/3 of the Pa–Pu pairs at 4.46 Å and half of the Pa–Pa pairs at 9.45 Å", "energy_meV_per_magnetic_atom": -4.3}, {"order": "parallel spins", "energy_meV_per_magnetic_atom": 0}, {"order": "Pa opposed to Pu (spins opposed in none of the Pa–Pa pairs at 4.40 Å, all of the Pa–Pu pairs at 4.46 Å and none of the Pa–Pa pairs at 9.45 Å)", "energy_meV_per_magnetic_atom": 30}, {"order": "spins opposed in all of the Pa–Pa pairs at 4.40 Å, 1/3 of the Pa–Pu pairs at 4.46 Å and all of the Pa–Pa pairs at 9.45 Å", "energy_meV_per_magnetic_atom": 62}]}, "structure": {"cell": {"a": 7.82, "b": 13.554, "c": 9.397, "beta": 105.81}, "sites": [["Cs", "4g", 0, 0.1635, 0], ["Pa", "4h", 0, 0.3321, 0.5], ["Pu", "2c", 0, 0, 0.5], ["Te", "4i", 0.2814, 0, 0.3067], ["Te", "8j", 0.2353, 0.1696, 0.6941]], "relaxed_in": "r²SCAN+rVV10", "starting_structure": "a calculated one from the Alexandria database"}, "ground_state": {"method": "r²SCAN+rVV10", "program": "dft", "energy_above_hull_meV_per_atom": 20}, "notes_on_the_results": {"notes": ["By their coarse meshes of k-points, the list's energies can be several meV off.", "The magnetic order is undecided, since an order that lay near or below parallel spins in rougher runs has no final run on this structure. The values are for the lowest that has one.", "This is the lowest state found from 12 collinear starts. The list's distances and energies, per Pa or Pu atom, are from rougher runs with fewer k-points, on the structure to which parallel spins first relaxed. With the full k-points, the best other state lies 15.1 meV per Pa or Pu atom higher. Relaxing the crystal in its magnetic order failed or led to another order, so its structure is not its own minimum. The list leaves out further states, from 0.0 up.", "Parallel spins gain 54 meV per Pa or Pu atom by a distortion that changes the crystal's symmetry, to which an opposed order led. Much of that gain may come from another filling of the f orbitals, and not from the atoms' moves.", "A distortion to a lower symmetry shifts atoms by up to 0.02 Å, which is averaged out in the structure that is given.", "Another order, which lay 4.3 meV per Pa or Pu atom below parallel spins in the rougher runs, has no final run on this state's structure. So their lead may be smaller.", "The list is from before parallel spins gained 54 meV per Pa or Pu atom, so its differences hold much of that gain, and aren't couplings of the spins.", "It is a half-metal, with its gap in the minority spin. DFT can miss strong correlation in the 5f bands of protactinium and plutonium, so the real states at the Fermi level may be quite different.", "Spin–orbit coupling takes the ground state's density of states at the Fermi level from 0.53 to 0.64 per eV per atom."]}}